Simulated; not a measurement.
{"formula": "Pb4MnSb3O13", "space_group": "Cm", "property": "Bader charges", "method": {"name": "r²SCAN+U (U = 1.7 eV on Mn), with Bader's analysis of the density", "program": "our DFT code", "known_error": "In our tests on over 100 crystals, our DFT code's and VASP's mean charges of an element differed by 0.01 e in the median, and by about 0.3 e at most, in perchlorates, where our DFT code's match a calculation with all the electrons."}, "notes": ["Sites are numbered by element in the order of the structure's list, and are given only where an element's atoms differ by 0.05 e or more.", "A Bader charge is not an oxidation state: in a salt it's usually smaller, and in an alloy it also counts how the atoms share the space.", "Our own script averages the atoms' charges, and gives any maximum of the density on a bond between two like atoms of a non-metal or metalloid to those atoms.", "The values leave out spin–orbit coupling.", "The remaining notes are on the crystal's structure and ground state.", "In our tests on oxides, the gap in r²SCAN with a U missed measured ones by 0.5 eV on average, and was about as often too wide as too narrow.", "r²SCAN+U can choose the wrong magnetic order, or give one to a crystal that really has none."], "values": {"mean_charges_e": {"Pb": 1.39, "Mn": 1.9, "Sb": 3.08, "O": -1.29}, "charges_of_unlike_sites_e": {"O1": -1.31, "O2": -1.29, "O3": -1.28, "O4": -1.32, "O5": -1.2, "O6": -1.32, "O7": -1.26, "O8": -1.26, "O9": -1.31}, "mean_basin_volumes_Å3": {"Pb": 21.1, "Mn": 8.1, "Sb": 9.0, "O": 13.2}}, "structure": {"cell": {"a": 12.683, "b": 7.422, "c": 7.551, "beta": 125.09}, "sites": [["Pb", "2a", 0, 0, 0], ["Pb", "2a", 0.0033, 0, 0.5004], ["Pb", "4b", 0.2442, 0.2488, 0.4922], ["Mn", "2a", 0.4983, 0, 0.9944], ["Sb", "2a", 0.4986, 0, 0.4999], ["Sb", "4b", 0.2489, 0.2509, 0.9982], ["O", "2a", 0.1764, 0, 0.9286], ["O", "2a", 0.4206, 0, 0.6549], ["O", "2a", 0.5795, 0, 0.3468], ["O", "2a", 0.8197, 0, 0.0647], ["O", "2a", 0.8767, 0, 0.6238], ["O", "4b", 0.1217, 0.3011, 0.6848], ["O", "4b", 0.1243, 0.3086, 0.0662], ["O", "4b", 0.3728, 0.1956, 0.9267], ["O", "4b", 0.3746, 0.2009, 0.3145]], "relaxed_in": "r²SCAN+U (U = 1.7 eV on Mn)", "starting_structure": "a guess, made by putting other elements into another crystal's structure, and relaxing or resizing it with learned potentials"}, "ground_state": {"method": "r²SCAN+U", "program": "our DFT code", "energy_above_hull_meV_per_atom": 0, "magnetic_order": "antiferromagnetic"}, "notes_on_the_results": {"notes": ["The remaining notes are on the crystal's structure and ground state.", "The spins lie 7.3 Å or more apart and hardly couple, so they would be paramagnetic at all but the lowest temperatures."]}, "run_times": {"this_property": ["Our DFT code, r²SCAN+U single point with Bader charges (42 atoms, 64 k-points, spin-polarised): 5.3 min on 16 vCPUs (Intel Xeon)."]}}